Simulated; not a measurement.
{"formula": "YOF", "space_group": "P4/nmm", "property": "vacancy", "of": {"defect": "O vacancy", "charge": 0}, "method": {"name": "r²SCAN supercell, relaxed in a fixed cell", "program": "dft", "known_error": "In 25 pure metals the vacancy's energy was 0.3 eV from the measured one on average and up to 1.1 eV off, and O's in twelve oxides 0.8 eV and up to 1.9; no alloy or metallic compound was checked, and of magnetic compounds only two oxides, whose O vacancies were 0.3 and 0.9 eV too high."}, "notes": ["It is in a supercell of 60 atoms that repeats every 10.2 Å.", "In the compound the chemical potential of O is at most its element's, and wherever it is lower, the vacancy costs less by as much.", "Only the neutral defect was calculated, though in a crystal with a gap a charged one may cost less.", "The remaining notes are on the crystal's structure and ground state.", "A real form can lie above another if it is made at high pressure or temperature. DFT can also misrank two forms, as r²SCAN puts rutile above anatase, and hcp Co above bcc.", "The gap in r²SCAN is typically 20 to 30% too narrow, by our tests."], "values": {"formation_energy_with_its_atom_put_in_its_element_eV": 7.06, "the_same_with_no_atom_moved_eV": 7.11, "element_as": "O₂ molecules", "change_of_net_moment_muB": 0.0}, "structure": {"origin_choice": 2, "cell": {"a": 3.833, "c": 5.45}, "sites": [["Y", "2c", 0.25, 0.25, 0.2113], ["O", "2a", 0.75, 0.25, 0], ["F", "2b", 0.75, 0.25, 0.5]], "relaxed_in": "r²SCAN", "starting_structure": "a calculated one from the Materials Project"}, "ground_state": {"method": "r²SCAN", "program": "dft", "energy_above_hull_meV_per_atom": 17, "magnetic_order": "none"}, "notes_on_the_results": {"notes": ["Relaxing moves the nearest atoms: 4 Y by 0.01 Å outwards on average.", "The crystal's gap in r²SCAN is 5.59 eV, and the vacancy leaves 2.0 electrons in it, about 3.6 eV above the valence band.", "A learned potential (PET-OMat) gave DFT its first guess, and found no other low minimum by pushing the atoms around this vacancy.", "The remaining notes are on the crystal's structure and ground state.", "The crystal lies 17 meV per atom above another structure of this formula, a measured one (COD 2106385) in space group R-3m."]}, "run_times": {"this_property": ["The learned potential PET-OMat, relaxations of a supercell with a vacancy (59 atoms, 1 defect position): 24 s on 16 vCPUs (Intel Xeon).", "r²SCAN relaxation in a fixed cell, 2 runs (2×2×2 k-mesh): 14 s (60 atoms, 4 steps) and 15 s (59 atoms, 5 steps) on 16 vCPUs (AMD EPYC).", "r²SCAN single point, 3 runs (59 atoms): from 12 s (2×2×2 k-mesh, spin-polarised) to 16 s (3×3×3 k-mesh) on 16 vCPUs (AMD EPYC), summing to 43 s.", "r²SCAN single point, 3 runs: from 4 s (6 atoms, 270 k-points) to 21 s (59 atoms, 2×2×2 k-mesh) on 4 vCPUs, summing to 37 s.", "Together these used 28 vCPU-minutes.", "Its runs, timed or not, include those on the perfect crystal, but not any shared ones behind its element's energy."]}}